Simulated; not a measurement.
{"formula": "AgPtPS2", "space_group": "Cmc2_1", "property": "dielectric response", "method": {"name": "r²SCAN perturbation theory, at 0 K", "program": "dft", "known_error": "In our tests against measurements, in r²SCAN, electronic permittivities over 5, in transition metals' compounds, were typically 16% too high (12 crystals), and static ones under 20 in those compounds were 13% off (10, mostly measured at room temperature)."}, "notes": ["In our tests on crystals that have gaps under 1.5 eV and no Pb or Bi, the electronic permittivity was up to 40% off.", "The indices and the reflectance, at normal incidence, hold well below the gap and above the vibrations, and the polarisability is by Clausius and Mossotti's relation. A single permittivity is a mean over directions, and the single index and the reflectance follow from the mean electronic permittivity. The principal indices are listed lowest first, and the birefringence is their spread.", "Tensors have x along a and y in the plane of a and b, and a Born tensor is that of the atom at its site's listed position, with a row for each direction of the field. An element's sites are numbered in the structure's order.", "The listed frequencies are harmonic, at Γ and transverse, with each degenerate set given once. Stability away from Γ wasn't calculated.", "The static permittivity is for a cell that keeps its shape, so it leaves out any part from a piezoelectric strain.", "The values leave out spin–orbit coupling.", "The remaining notes are on the crystal's structure and ground state.", "r²SCAN puts Cu's and Ag's filled d levels too high, so such a compound's gap is typically 0.6 to 1.1 eV too narrow, and can close."], "caution": "Some of these results are doubtful; see the notes after them.", "structure": {"cell": {"a": 3.687, "b": 17.321, "c": 5.755}, "sites": [["Ag", "4a", 0, 0.0349, 0], ["Pt", "4a", 0, 0.311, 0.0117], ["P", "4a", 0, 0.2682, 0.4057], ["S", "4a", 0, 0.1011, 0.6066], ["S", "4a", 0, 0.3645, 0.6268]], "relaxed_in": "r²SCAN", "starting_structure": "a calculated one, made by putting other elements into a structure from the Materials Project or the Crystallography Open Database and relaxing it with the learned potential PET-OMat"}, "values": {"static_permittivity": 17.0, "electronic_permittivity": 14.0, "ionic_permittivity": 2.99, "refractive_index": 3.74, "principal_refractive_indices": [3.588, 3.768, 3.863], "birefringence": 0.275, "reflectance_below_the_gap": 0.334, "electronic_polarisability_Å3_per_formula_unit": 17.8, "static_permittivity_tensor": [[18.7, 0, 0], [0, 14.9, 0], [0, 0, 17.4]], "electronic_permittivity_tensor": [[14.9, 0, 0], [0, 12.9, 0], [0, 0, 14.2]], "born_charges_e": [{"site": "Ag", "mean": 1.16, "tensor": [[0.84, 0, 0], [0, 1.51, 0.03], [0, -0.21, 1.13]]}, {"site": "Pt", "mean": -1.29, "tensor": [[-0.35, 0, 0], [0, -1.98, -0.13], [0, -0.01, -1.53]]}, {"site": "P", "mean": 2.79, "tensor": [[2.6, 0, 0], [0, 2.61, 0.51], [0, 1.05, 3.18]]}, {"site": "S1", "mean": -1.21, "tensor": [[-2.48, 0, 0], [0, -0.69, -0.02], [0, 0.67, -0.45]]}, {"site": "S2", "mean": -1.46, "tensor": [[-0.6, 0, 0], [0, -1.45, 0.01], [0, 0.23, -2.33]]}], "infrared_active_frequencies_cm-1": [43, 50, 65, 88, 133, 135, 144, 187, 225, 249, 264, 280, 286, 311, 312, 345, 346, 353, 376, 434, 477, 509], "permittivity_that_each_adds": [0.3, 0.18, 0.21, 0.1, 0.23, 0.0, 0.01, 0.11, 0.03, 0.18, 0.03, 0.7, 0.01, 0.05, 0.0, 0.02, 0.02, 0.14, 0.28, 0.04, 0.18, 0.18], "other_optical_frequencies_cm-1": [39, 101, 190, 269, 352], "highest_polar_longitudinal_frequency_cm-1": 520}, "ground_state": {"method": "r²SCAN", "program": "dft", "energy_above_hull_meV_per_atom": 10, "magnetic_order": "none"}, "notes_on_the_results": {"notes": ["The k-mesh may be coarse for the vibrations. It wasn't refined further, since a small error in their forces would change the static permittivity by under 4%.", "The least direct gap is only 0.81 eV in r²SCAN, whose gaps are usually too narrow, so the electronic permittivity and the figures that grow with it may be too large. In our tests r²SCAN's ε∞ was 7% above measurement in GaAs, but 29% in Cu₂O, whose band edge has d states.", "Of the 2.99 that the ions add to the mean permittivity, 0.70 comes from the vibration at 280 cm⁻¹ (kinetic energy 83% S and 14% P), 0.30 from that at 43 cm⁻¹ (68% Ag and 25% Pt) and 0.28 from that at 376 cm⁻¹ (80% P and 13% S). The polar vibrations' mean frequency, weighted by what each adds and taken over inverse squares, is 94 cm⁻¹.", "The lowest optical vibration's kinetic energy is 96% Ag, and the highest one's 66% P and 34% S."]}, "run_times": {"this_property": ["r²SCAN DFPT Γ-point phonons, permittivity and Born charges with their ground state (10 atoms, 120 k-points, further k-points of its own for the field's response): 75 s on 16 vCPUs (AMD EPYC)."]}}